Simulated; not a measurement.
{"formula": "LiV3O8", "space_group": "P2_1/m", "property": "the optical frequencies, with the atoms that move in each", "method": {"name": "lattice dynamics at Γ, starting from the crystal as relaxed in PBEsol", "program": "our DFT code", "run_in": "PBEsol", "as_run": ["Our DFT code calculated the vibrations at Γ by perturbation theory in PBEsol, for the relaxed crystal."], "in_general": "The harmonic frequencies at the zone centre of the primitive cell are calculated in the ground state's own method and magnetic order, for a metal or an insulator. They leave out the longitudinal shift, anharmonicity and the rest of the zone, so they can't show that a crystal is stable. Against 15 or more crystals' measurements, r²SCAN's and HSE06's highest frequency was typically 2 or 3% off, more if soft. Our DFT code gives the force constants, or VASP the forces on displaced atoms, from which our own scripts take them. The scripts impose the crystal's symmetry and the acoustic sum rule, and find the modes."}, "notes": ["Our DFT code calculated the vibrations at Γ by perturbation theory in PBEsol, for the relaxed crystal."], "values": {"lowest_optical_vibration_at_Γ_in_cm⁻¹": 23, "highest_vibration_at_Γ_without_the_longitudinal_shift_in_cm⁻¹": 1038}, "structure": {"cell": {"a": 6.716, "b": 3.547, "c": 11.689, "beta": 104.62}, "sites": [["Li", "2e", 0.1826, 0.25, 0.1823], ["V", "2e", 0.6945, 0.25, 0.0387], ["V", "2e", 0.7298, 0.25, 0.3074], ["V", "2e", 0.8735, 0.25, 0.5813], ["O", "2e", 0.0506, 0.25, 0.4289], ["O", "2e", 0.1828, 0.25, 0.6751], ["O", "2e", 0.3939, 0.25, 0.9587], ["O", "2e", 0.5028, 0.25, 0.2212], ["O", "2e", 0.6719, 0.25, 0.4523], ["O", "2e", 0.77, 0.25, 0.6909], ["O", "2e", 0.8219, 0.25, 0.9388], ["O", "2e", 0.8717, 0.25, 0.1743]], "relaxed_in": "PBEsol", "starting_structure": "a calculated one from the Materials Project"}, "notes_on_the_results": {"notes": ["Optical vibrations at Γ in cm⁻¹, each with the element that has the largest share of its kinetic energy: 23 (93% Li), 27 (95% Li), 51 (76% V), 68 (73% V), 69 (57% O), 80 (50% V), 93 (65% V), 121 (62% V), 136 (73% V), 141 (51% O), 147 (51% V), 167 (61% V), 184 (38% Li), 187 (66% Li), 192 (45% Li), 204 (82% O), 211 (57% O), 213 (63% O), 215 (59% O), 224 (65% O), 234 (77% O), 234 (87% O), 236 (98% O), 238 (75% O), 251 (78% O), 254 (63% O), 254 (79% O), 260 (87% O), 265 (70% O), 273 (68% O), 275 (75% O), 276 (75% O), 299 (67% O), 306 (70% O), 308 (92% O), 309 (92% O), 312 (89% O), 318 (75% O), 324 (80% Li), 324 (39% Li), 344 (56% O), 377 (86% O), 379 (77% O), 436 (87% O), 444 (96% O), 462 (94% O), 467 (90% O), 469 (89% O), 496 (83% O), 507 (95% O), 514 (85% O), 523 (84% O), 533 (98% O), 563 (75% O), 590 (69% O), 620 (66% O), 621 (98% O), 656 (98% O), 716 (87% O), 718 (80% O), 729 (97% O), 796 (75% O), 818 (82% O), 960 (75% O), 973 (76% O), 986 (75% O), 996 (74% O), 1027 (74% O), 1038 (74% O). In a polar crystal these are the transverse frequencies.", "Each element's frequency in cm⁻¹, if one of its atoms moved in every primitive cell, all in step, with the other atoms held, as a root mean square over sites and directions: Li 231, V 409 and O 503. That leaves out the forces between an atom and its own copies, the nearest 3.5 Å away, so an atom that moved alone could be far faster. The root mean square of all the frequencies at Γ, with the three acoustic ones as zero, is 464 cm⁻¹."]}, "run_times": {"this_calculation": ["Our DFT code, PBEsol DFPT Γ-point phonons with their ground state (24 atoms, 60 k-points): 66 s on 16 vCPUs (Intel Xeon)."]}}